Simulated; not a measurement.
{"formula": "Al2SiO5", "space_group": "Pnnm", "property": "Bader charges", "method": {"name": "r²SCAN, with Bader's analysis of the density", "program": "our DFT code", "known_error": "In our tests on over 100 crystals, our DFT code's and VASP's mean charges of an element differed by 0.01 e in the median, and by about 0.3 e at most, in perchlorates, where our DFT code's match a calculation with all the electrons."}, "notes": ["A Bader charge is not an oxidation state: in a salt it's usually smaller, and in an alloy it also counts how the atoms share the space.", "Our own script averages the atoms' charges, and gives any maximum of the density on a bond between two like atoms of a non-metal or metalloid to those atoms.", "The remaining notes are on the crystal's structure and ground state.", "The gap in r²SCAN is typically 20 to 30% too narrow, by our tests."], "structure": {"cell": {"a": 7.791, "b": 7.897, "c": 5.558}, "sites": [["Al", "4e", 0, 0, 0.2418], ["Al", "4g", 0.1297, 0.3612, 0], ["Si", "4g", 0.2462, 0.7484, 0], ["O", "4g", 0.0773, 0.1371, 0], ["O", "4g", 0.1029, 0.5999, 0], ["O", "4g", 0.4247, 0.6376, 0], ["O", "8h", 0.2298, 0.8666, 0.2396]], "relaxed_in": "r²SCAN", "starting_structure": "a measured one from the Crystallography Open Database"}, "values": {"mean_charges_e": {"Al": 2.6, "Si": 3.33, "O": -1.7}, "mean_basin_volumes_Å3": {"Al": 3.3, "Si": 2.7, "O": 14.7}}, "ground_state": {"method": "r²SCAN", "program": "our DFT code", "energy_above_hull_meV_per_atom": 0, "magnetic_order": "none"}, "notes_on_the_results": {"notes": ["The basins leave out 3% of the cell, where the density is under 0.001 electrons per bohr³."]}, "run_times": {"this_property": ["Our DFT code, r²SCAN single point with Bader charges (32 atoms, 120 k-points): 10 s on 16 vCPUs (AMD EPYC)."]}}